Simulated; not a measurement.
{"formula": "Ba6Ni7F26", "space_group": "Immm", "property": "dielectric response", "method": {"name": "r²SCAN+U (U = 2.4 eV on Ni) finite displacements for the vibrations and the Born charges, by forces and Berry phases, and HSE06 perturbation theory for the electronic permittivity, at 0 K, in its magnetic order", "program": "dft", "known_error": "In our tests of this method on magnetic insulators in which HSE06 gave a value, most of them with a U, the electronic permittivity was typically 5% from the measured one (12 crystals, whose mean errors reached 10%), and the static one typically 7% (15, many measured at room temperature, whose mean errors reached 21%)."}, "notes": ["Perturbation theory here doesn't take r²SCAN with spin, so the electronic permittivity is HSE06's, on the same structure.", "The indices and the reflectance, at normal incidence, hold well below the gap and above the vibrations, and the polarisability is by Clausius and Mossotti's relation. A single permittivity is a mean over directions, and the single index and the reflectance follow from the mean electronic permittivity. The principal indices are listed lowest first, and the birefringence is their spread.", "Tensors have x along a and y in the plane of a and b, and a Born tensor is that of the atom at its site's listed position, with a row for each direction of the field. An element's sites are numbered in the structure's order.", "The listed frequencies are harmonic, at Γ and transverse, with each degenerate set given once, and a negative one is imaginary. Stability away from Γ wasn't calculated.", "The remaining notes are on the crystal's structure and ground state.", "In our tests on five chlorides and bromides, the gap in r²SCAN with a U was up to 1.5 eV too narrow. We have tested no fluoride, whose gap may be several eV too narrow.", "r²SCAN+U can choose the wrong magnetic order, or give one to a crystal that really has none."], "caution": "Some of these results are doubtful; see the notes after them.", "structure": {"cell": {"a": 5.867, "b": 12.201, "c": 15.056}, "sites": [["Ba", "4i", 0, 0, 0.1463], ["Ba", "8l", 0, 0.2387, 0.3517], ["Ni", "2b", 0, 0.5, 0.5], ["Ni", "4f", 0.2525, 0.5, 0], ["Ni", "4g", 0, 0.2322, 0], ["Ni", "4j", 0.5, 0, 0.274], ["F", "4i", 0, 0, 0.4091], ["F", "4j", 0.5, 0, 0.1317], ["F", "4j", 0.5, 0, 0.4089], ["F", "8l", 0, 0.2204, 0.1289], ["F", "8n", 0.2507, 0.1121, 0], ["F", "8n", 0.2623, 0.3356, 0], ["F", "16o", 0.2351, 0.385, 0.2429]], "relaxed_in": "r²SCAN+U (U = 2.4 eV on Ni)", "starting_structure": "a guess, made by putting other elements into another crystal's structure, and relaxing or resizing it with learned potentials"}, "values": {"static_permittivity": 9.93, "electronic_permittivity": 2.45, "ionic_permittivity": 7.48, "refractive_index": 1.57, "principal_refractive_indices": [1.559, 1.564, 1.573], "birefringence": 0.013, "reflectance_below_the_gap": 0.049, "electronic_polarisability_Å3_per_formula_unit": 41.9, "static_permittivity_tensor": [[11.4, 0, 0], [0, 9.46, 0], [0, 0, 8.86]], "electronic_permittivity_tensor": [[2.47, 0, 0], [0, 2.45, 0], [0, 0, 2.43]], "born_charges_e": [{"site": "Ba1", "mean": 2.65, "tensor": [[2.66, 0, 0], [0, 2.77, 0], [0, 0, 2.54]]}, {"site": "Ba2", "mean": 2.7, "tensor": [[2.73, 0, 0], [0, 2.65, 0.02], [0, -0.01, 2.73]]}, {"site": "Ni1", "mean": 2.12, "tensor": [[2.26, 0, 0], [0, 1.98, 0], [0, 0, 2.12]]}, {"site": "Ni2", "mean": 2.09, "tensor": [[2.24, 0, 0], [0, 2.19, 0], [0, 0, 1.82]]}, {"site": "Ni3", "mean": 2.06, "tensor": [[2.13, 0, 0], [0, 2.0, 0], [0, 0, 2.03]]}, {"site": "Ni4", "mean": 2.15, "tensor": [[2.13, 0, 0], [0, 2.13, 0], [0, 0, 2.18]]}, {"site": "F1", "mean": -1.1, "tensor": [[-1.23, 0, 0], [0, -0.98, 0], [0, 0, -1.08]]}, {"site": "F2", "mean": -1.2, "tensor": [[-1.08, 0, 0], [0, -0.89, 0], [0, 0, -1.65]]}, {"site": "F3", "mean": -1.1, "tensor": [[-1.12, 0, 0], [0, -0.6, 0], [0, 0, -1.57]]}, {"site": "F4", "mean": -1.17, "tensor": [[-1.12, 0, 0], [0, -1.08, 0.06], [0, 0.08, -1.32]]}, {"site": "F5", "mean": -1.19, "tensor": [[-1.34, 0.36, 0], [0.36, -1.28, 0], [0, 0, -0.95]]}, {"site": "F6", "mean": -1.16, "tensor": [[-1.09, -0.16, 0], [-0.19, -1.45, 0], [0, 0, -0.94]]}, {"site": "F7", "mean": -1.24, "tensor": [[-1.31, 0.23, 0.06], [0.21, -1.33, -0.13], [0.06, -0.13, -1.09]]}], "infrared_active_frequencies_cm-1": [67, 69, 70, 81, 86, 92, 107, 114, 121, 122, 130, 140, 145, 157, 159, 160, 173, 183, 196, 197, 207, 214, 214, 229, 236, 247, 251, 251, 266, 271, 277, 286, 290, 293, 308, 346, 351, 367, 371, 376, 397, 406, 423, 423, 428, 434, 461, 465, 495, 506], "permittivity_that_each_adds": [0.26, 0.09, 1.27, 0.81, 0.13, 1.02, 0.49, 0.01, 0.03, 0.22, 0.15, 0.01, 0.25, 0.47, 0.03, 0.06, 0.03, 0.03, 0.0, 0.01, 0.0, 0.11, 0.05, 0.18, 0.28, 0.44, 0.02, 0.0, 0.06, 0.12, 0.0, 0.04, 0.0, 0.08, 0.07, 0.0, 0.01, 0.01, 0.1, 0.01, 0.01, 0.09, 0.19, 0.05, 0.02, 0.07, 0.02, 0.06, 0.0, 0.0], "other_optical_frequencies_cm-1": [-11, 40, 50, 55, 61, 69, 78, 88, 88, 92, 96, 99, 109, 115, 125, 129, 149, 152, 156, 157, 158, 164, 165, 172, 173, 180, 190, 197, 198, 201, 204, 213, 219, 222, 229, 236, 240, 241, 242, 243, 253, 261, 267, 268, 296, 301, 316, 319, 325, 336, 341, 344, 364, 382, 392, 411, 420, 420, 433, 435, 476, 488, 497, 510], "highest_polar_longitudinal_frequency_cm-1": 512}, "ground_state": {"method": "r²SCAN+U", "program": "dft", "energy_above_hull_meV_per_atom": 0, "magnetic_order": "ferrimagnetic"}, "notes_on_the_results": {"notes": ["Of the 7.48 that the ions add to the mean permittivity, 1.27 comes from the vibration at 70 cm⁻¹ (kinetic energy 70% Ba and 25% F), 1.02 from that at 92 cm⁻¹ (59% Ba, 25% F and 16% Ni) and 0.81 from that at 81 cm⁻¹ (49% Ba, 27% F and 24% Ni).", "The lowest optical vibration's kinetic energy is 52% F, 28% Ba and 19% Ni, and the highest one's 100% F.", "The lowest frequency is too near zero to tell whether the crystal would distort, since for such a vibration a real one under 23 cm⁻¹ can't be told from an imaginary one.", "By site, the lowest vibration's kinetic energy is 24% Ba2, 15% F2, 14% F5 and 13% Ni3.", "The structure's symmetry forbids piezoelectricity.", "For comparison, the crystal was relaxed again and calculated wholly in PBEsol, with a U of 6.2 eV on Ni. Its volume there is 1.0% smaller. Its gap on the k-mesh is then 4.64 eV. That gives a mean electronic permittivity of 2.68 and no firm static one, with the lowest vibration at 37i cm⁻¹. That relaxation, and any run in PBEsol with phonons or Berry phases, count in this record's times, but not in its values."]}, "run_times": {"this_property": ["r²SCAN+U finite-difference Γ-point phonons with their ground state (39 atoms, 24 k-points, spin-polarised): 24 min on 16 vCPUs (Intel Xeon).", "r²SCAN+U single point with Berry-phase polarisation, 46 runs (39 atoms, 4×4×4 k-mesh, spin-polarised): 57 s to 3.7 min each on 16 vCPUs (Intel Xeon), summing to 89 min.", "HSE06 single point (39 atoms, 9 k-points, spin-polarised): 95 s on 16 vCPUs (Intel Xeon).", "HSE06 DFPT permittivity and Born charges with their ground state (39 atoms, 9 k-points, further k-points of its own for the field's response, spin-polarised): 15 min on 32 vCPUs (Intel Xeon).", "PBEsol+U single point (39 atoms, 24 k-points, spin-polarised): 37 s on 4 vCPUs (AMD EPYC).", "PBEsol+U single point (39 atoms, 81 k-points, spin-polarised): 29 s on 16 vCPUs (AMD EPYC).", "PBEsol+U relaxation (39 atoms, 24 k-points, spin-polarised, 5 steps): 22 s on 16 vCPUs (AMD EPYC).", "PBEsol+U single point with band energies, 3 runs (39 atoms, 81 k-points, spin-polarised): from 34 s (bands at 11 k-points) to 82 s (bands at 61 k-points) on 16 vCPUs (AMD EPYC), summing to 2.8 min.", "PBEsol+U DFPT Γ-point phonons, permittivity and Born charges with their ground state (39 atoms, 24 k-points, further k-points of its own for the field's response, spin-polarised): 11 min on 16 vCPUs (Intel Xeon).", "Together these used 42 vCPU-hours."]}}